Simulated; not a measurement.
{"formula": "Cs2WCl2F4", "space_group": "C2/m", "property": "relaxed structure and formation energy", "method": {"name": "r²SCAN+U+rVV10 (U = 3 eV on W)", "program": "dft", "known_error": "On oxides and halides with a U in our tests, it missed measured formation enthalpies by 0.03 eV per atom and volumes by 2% on average; but in 131 F-rich crystals, r²SCAN+rVV10, mostly without a U, made every volume smaller than the measured one, by 6% on average. Its competing phases and elements may have used any of our builds. Put on one zero, their energies agreed within 0.13 meV per atom in nine of ten, but about one magnetic run in fifty ended in another state."}, "notes": ["The values with spin–orbit coupling rest on a further run, with no atom moved and the spins started along c. All the others leave it out.", "The hull is built from a list of measured and predicted phases of these elements, in the same method. Most of those were relaxed by a learned potential and then loosely by DFT, which in a few left the potential's cell as it was.", "The energies of the metals with a U, and of O₂, F₂ and Cl₂, each have a shift that is fitted to measured formation enthalpies.", "In our tests on fluorides of Cr and Co, the method favoured the metal's higher valence by about 0.2 eV per metal atom, which bears on the energy above the hull.", "The formation energy is relative to bcc Cs, W's fitted energy, Cl₂'s fitted energy and F₂'s fitted energy.", "Our list of phases has no other structure of this formula, so none was compared.", "Its gap is called direct or indirect in the zone of the magnetic cell, which is twice as large as the crystal's primitive cell and folds its bands.", "The formation energy isn't corrected for spin–orbit coupling.", "The magnetic orders were compared without spin–orbit coupling, which is strong on W, and can change which is lowest.", "r²SCAN+U+rVV10 can choose the wrong magnetic order, or give one to a crystal that really has none."], "caution": "Some of these results are doubtful; see the notes after them.", "structure": {"cell": {"a": 11.971, "b": 6.62, "c": 5.246, "beta": 93.43}, "sites": [["Cs", "4i", 0.3573, 0, 0.3115], ["W", "2a", 0, 0, 0], ["Cl", "4i", 0.1758, 0, 0.788], ["F", "8j", 0.061, 0.2139, 0.2245]], "relaxed_in": "r²SCAN+U+rVV10 (U = 3 eV on W)", "before_relaxation": {"source": "a calculated one from the Alexandria database", "space_group": "C2/m", "cell": {"a": 12.844, "b": 6.618, "c": 5.553, "beta": 93.24}, "sites": [["Cs", "4i", 0.355, 0, 0.3516], ["W", "2a", 0, 0, 0], ["Cl", "4i", 0.1769, 0, 0.8399], ["F", "8j", 0.046, 0.218, 0.2316]]}}, "values": {"formation_energy_eV_per_atom": -2.582, "energy_above_hull_meV_per_atom": 4, "band_gap_eV": 2.7, "gap_is_direct": true, "least_direct_gap_eV": 2.7, "density_g_per_cm3": 4.77, "volume_Å3_per_atom": 23.06, "magnetic_order": "antiferromagnetic", "kind_of_order_is_decided_in_this_method": true, "net_moment_μB_per_formula_unit": 0.0, "band_gap_with_spin_orbit_eV": 2.67, "dimensions_of_bonding": 3, "is_polar": false, "nearest_neighbours_Å": {"W–F": 1.96, "W–Cl": 2.44, "Cs–F": 3.14}, "neighbours": {"Cs": "8 F (4 at 3.14 to 3.19 and 4 at 3.58 to 3.82 Å) and 4 Cl (2 at 3.37, 1 at 3.40 and 1 at 3.41 Å) [distorted CsF₈Cl₄ anticuboctahedron]", "W": "4 F at 1.96 Å and 2 Cl at 2.44 Å [WF₄Cl₂ octahedron]", "Cl": "1 W at 2.44 Å and 4 Cs (2 at 3.37, 1 at 3.40 and 1 at 3.41 Å)", "F": "1 W at 1.96 Å and 4 Cs (2 at 3.14 to 3.19 and 2 at 3.58 to 3.82 Å)"}, "shortest_distances_of_other_pairs_Å": {"Cs–Cs": 3.84}, "lowest_mixture_of_other_formulas": [{"formula": "Cs2WF6", "space_group": "P-3m1", "share_of_atoms": 0.667, "formation_energy_eV_per_atom": -3.011, "structure_is_from": "our own calculations"}, {"formula": "Cs2WCl6", "space_group": "Fm-3m", "share_of_atoms": 0.333, "formation_energy_eV_per_atom": -1.737, "structure_is_from": "the Materials Project"}], "energy_above_that_mixture_meV_per_atom": 4}, "notes_on_the_results": {"notes": ["DFT reaches this structure both by itself and after a learned potential has taken the relaxation's first steps. No distortion of lower symmetry was looked for, except any that an order of spins or orbitals brings, so the crystal may be unstable against one.", "The lowest orders that were compared lie within 1 meV per magnetic atom of each other, so in this method the crystal would order only below about 10 K, if at all, unless other pairs of spins couple more strongly.", "Occupations of the d shells' natural orbitals, out of 1 for each spin, with U = 3 eV on W: W, majority 0.99, 0.98, 0.32, 0.29, 0.21 and minority 0.30, 0.27, 0.17, 0.14 × 2.", "The electrons with a U may settle in several states, and this is the lowest that a search found in this cell.", "The gap in r²SCAN+U+rVV10 may be too narrow, but a U on Mo or W can also open a gap in a crystal that is really a metal."]}, "run_times": {"relaxation_and_ground_state": ["The learned potential PET-MAD, first guess at the structure, which DFT may not use (9 atoms): 17 s on 4 vCPUs (AMD EPYC).", "r²SCAN+U+rVV10 single point, 14 runs: from 5 s (9 atoms, 30 k-points, light settings) to 24 s (18 atoms, 18 k-points, spin-polarised, light settings) on 4 vCPUs (Intel Xeon), summing to 3.5 min.", "r²SCAN+U+rVV10 single point, 11 runs (spin-polarised): from 5 s (18 atoms, 18 k-points, light settings) to 11 s (18 atoms, 96 k-points) on 16 vCPUs, summing to 82 s.", "r²SCAN+U+rVV10 search for the lowest filling of the orbitals, 3 runs (spin-polarised, light settings): from 29 s (18 atoms, 8 k-points) to 1.7 min (9 atoms, 15 k-points) on 4 vCPUs (Intel Xeon), summing to 3.4 min.", "r²SCAN+U+rVV10 relaxation, 5 runs (spin-polarised): from 5 s (9 atoms, 30 k-points, 2 steps) to 14 s (9 atoms, 48 k-points, 7 steps) on 16 vCPUs (AMD EPYC), summing to 53 s.", "r²SCAN+U+rVV10 single point with band energies, 3 runs (18 atoms, spin-polarised): from 10 s (96 k-points, bands at 12 k-points) to 21 s (96 k-points, bands at 76 k-points) on 16 vCPUs (AMD EPYC), summing to 41 s.", "r²SCAN+U+rVV10+SOC single point with band energies (18 atoms, 18 k-points, bands at 10 k-points): 19 s on 16 vCPUs (AMD EPYC).", "Together these used 81 vCPU-minutes."]}}